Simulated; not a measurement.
{"material": "amorphous Sb₅₀Ge₁₉Se₃₁", "family": "infrared chalcogenide glasses", "design": {"base": "Sb", "second": "Ge", "second_percent": 19, "third": "Se", "third_percent": 31, "fourth": null, "fourth_percent": 0}, "nominal_atomic_percent": {"Ge": 19.0, "Sb": 50.0, "Se": 31.0}, "method": "One cell of this glass, which learned potentials quenched from the melt and DFT then relaxed. One cell's values scatter about the glass's. The melts were cooled under a load, which was chosen to bring six trial glasses near their measured densities. So fast a quench leaves more disorder than a real glass has, and the composition may really crystallise or unmix. VASP then calculated the cells in r²SCAN+rVV10 at one k-point, without spin. A cell counts as relaxed if no force is over 0.15 eV/Å. A learned potential proposes how the ions follow a strain or a field, and directions in which it slides are pinned. That can leave one cell's modulus a fifth too high. The moduli are Voigt's averages, an upper bound. Neighbours are counted within 0.4 Å of the sum of their covalent radii but not across four-membered rings, and their means are over the atoms. The mean bond length averages each kind of bond's median. The formation energy is from the elements' crystals and molecules, whose runs had their own cutoff and k-meshes, with no correction. The electrons' responses are plain r²SCAN's. The spectrum is of independent electrons on a finer mesh, with the empty bands raised by HSE06's shift. Tauc's line is fitted where α is 100,000 to 400,000 per cm. The index is at 1550 nm, from that spectrum alone. The index leaves out the defects' absorption, below the Tauc gap or under 0.25 eV in r²SCAN. A nearly gapless cell's index can be a fifth from the others'.", "check_against_measurements": {"summary": "Against measurements on chalcogenide films and glasses, this method's mean error, and its root-mean-square error in a change, were: density 3% low and 4% (32 cases, and 1 with no value); Young's modulus 14% low and 20% (32 cases); index 7% high and 11% (18 cases); dielectric constant κ 4% high and 24% (8 cases, and 2 with no value); Tauc gap 22% low and 29% (27 cases). Over amorphous materials of all sorts, they were 1% high and 2% for 50 bond lengths, and 1% high and 13% for 53 coordination numbers. Between like materials the Tauc gap did no better than predicting no change. There were too few cases to judge dielectric constant κ. No formation energy or thermal conductivity was compared.", "properties": {"density": {"bar": "met", "least_change_taken_as_resolved": "10%"}, "Young's modulus": {"bar": "missed, with an error in a change of 20%, against a bar of 13% and 44% for predicting no change", "least_change_taken_as_resolved": "22%"}, "refractive index": {"bar": "missed, with an error in a change of 11%, against a bar of 3.5% and 22% for predicting no change", "least_change_taken_as_resolved": "13%"}, "mean bond length": {"bar": "missed, with an error in a change of 2.7% among films, against a bar of 2% and 22% for predicting no change", "least_change_taken_as_resolved": "4%"}, "mean coordination number": {"bar": "missed, with an error in a change of 13% (15% among films), against a bar of 10% and 69% for predicting no change", "least_change_taken_as_resolved": "17%"}}, "failed": {"Tauc gap, between like materials": "an error in a change of 29%, against a bar of 9% and 24% for predicting no change"}}, "atoms_in_the_cell": {"Ge": 19, "Sb": 50, "Se": 31}, "density_g_per_cm3": 5.625, "youngs_modulus_gpa": 37.812, "mean_coordination": 2.92, "mean_bond_length_angstrom": 2.695, "formation_energy_ev_per_atom": -0.016, "bulk_modulus_gpa": 25.034, "shear_modulus_gpa": 15.146, "failures": [], "structure_from_the_learned_potential": {"cubic_cell_side_angstrom": 14.248, "positions_angstrom": {"Ge": [[2.178, 3.945, 12.909], [11.291, 0.295, 3.349], [12.393, 2.557, 8.819], [3.948, 13.89, 0.223], [2.445, 12.956, 9.001], [7.412, 4.586, 1.531], [9.266, 6.162, 2.245], [8.514, 11.743, 13.779], [5.145, 10.124, 9.793], [12.115, 11.894, 0.283], [12.943, 12.854, 2.554], [3.158, 5.592, 11.286], [7.534, 8.431, 11.698], [12.99, 8.905, 9.494], [6.266, 13.693, 10.987], [8.561, 2.994, 9.835], [6.659, 6.842, 9.866], [9.436, 8.307, 0.835], [1.639, 14.064, 5.419]], "Sb": [[10.556, 11.593, 7.665], [0.021, 7.334, 12.663], [7.489, 13.412, 2.418], [10.414, 9.046, 8.955], [8.76, 6.296, 6.276], [11.381, 9.244, 13.443], [7.905, 2.12, 2.577], [9.089, 5.572, 9.438], [1.603, 6.801, 1.997], [0.889, 7.658, 6.804], [0.6, 3.157, 5.695], [11.204, 7.845, 6.301], [5.294, 12.6, 4.201], [7.678, 12.017, 7.701], [14.017, 12.652, 12.802], [1.1, 1.76, 11.728], [3.547, 8.675, 3.571], [0.367, 9.166, 0.955], [10.333, 10.364, 5.082], [13.444, 13.525, 6.413], [13.986, 0.388, 9.041], [4.046, 4.794, 7.348], [9.439, 10.359, 11.632], [11.424, 4.74, 3.069], [3.949, 7.007, 0.322], [5.06, 9.49, 1.258], [5.071, 1.823, 10.607], [10.737, 6.694, 11.531], [9.247, 13.477, 4.639], [12.076, 13.324, 10.75], [10.334, 3.971, 5.594], [13.775, 1.071, 13.988], [10.61, 2.263, 1.657], [5.635, 5.713, 3.331], [12.724, 4.694, 7.158], [1.906, 10.879, 2.775], [12.363, 8.763, 2.627], [8.021, 1.844, 5.458], [2.764, 8.05, 12.155], [13.108, 10.909, 4.404], [3.438, 9.086, 6.584], [11.383, 1.404, 12.381], [3.612, 1.679, 5.853], [1.185, 14.086, 2.71], [13.491, 6.909, 4.487], [0.155, 4.89, 0.087], [0.314, 2.699, 2.81], [3.105, 3.682, 2.412], [7.985, 4.723, 13.07], [13.295, 6.298, 10.099]], "Se": [[5.108, 7.11, 6.796], [3.204, 1.153, 8.779], [5.598, 9.841, 12.078], [2.294, 5.189, 5.432], [4.31, 1.579, 3.23], [3.024, 9.304, 9.295], [6.386, 13.224, 13.388], [5.517, 5.12, 11.282], [6.61, 10.726, 5.274], [10.184, 1.6, 8.702], [8.387, 13.164, 10.207], [8.548, 10.511, 1.659], [8.065, 2.162, 12.025], [10.223, 13.433, 14.233], [3.21, 11.294, 0.47], [7.881, 7.314, 3.913], [7.116, 9.568, 8.579], [6.192, 4.185, 5.339], [6.638, 2.435, 8.547], [7.425, 7.497, 13.95], [12.275, 1.34, 5.325], [10.599, 5.003, 13.546], [2.072, 5.314, 9.185], [5.777, 0.143, 6.095], [12.763, 3.322, 11.055], [3.911, 3.005, 0.009], [2.608, 12.186, 6.537], [13.809, 9.963, 11.443], [3.032, 14.136, 12.206], [14.063, 9.929, 7.639], [4.946, 12.438, 9.299]]}}, "structure_relaxed_by_dft": {"cubic_cell_side_angstrom": 14.305, "positions_angstrom": {"Ge": [[2.212, 4.126, 12.951], [11.307, 0.103, 3.411], [12.192, 2.327, 8.744], [3.532, 0.331, 14.131], [2.436, 12.961, 8.862], [7.43, 4.499, 1.426], [9.402, 5.997, 2.084], [8.25, 11.645, 0.195], [5.307, 10.324, 9.602], [12.144, 11.915, 0.377], [12.933, 12.712, 2.654], [3.262, 5.748, 11.326], [7.635, 8.62, 11.706], [13.133, 9.003, 9.922], [5.972, 14.02, 10.969], [8.516, 2.969, 9.767], [6.789, 7.038, 9.845], [9.614, 8.231, 0.783], [1.678, 14.082, 5.37]], "Sb": [[10.848, 11.693, 7.946], [0.137, 7.419, 12.978], [7.469, 13.422, 2.317], [10.517, 9.282, 9.466], [8.902, 6.231, 6.317], [11.573, 9.292, 13.548], [8.032, 2.045, 2.476], [9.187, 5.611, 9.582], [1.83, 6.885, 2.114], [0.69, 7.503, 7.092], [0.604, 3.005, 5.747], [11.336, 7.81, 6.607], [5.024, 12.864, 3.833], [8.047, 12.374, 8.091], [14.054, 12.843, 13.028], [0.833, 2.195, 11.63], [4.619, 9.068, 3.553], [0.558, 9.298, 1.223], [10.327, 10.311, 5.438], [13.631, 13.459, 6.52], [13.976, 0.346, 9.164], [4.06, 4.758, 7.359], [9.568, 10.529, 11.915], [11.55, 4.628, 2.995], [4.054, 7.12, 0.308], [5.27, 9.725, 0.844], [4.805, 2.042, 10.321], [10.876, 6.664, 11.777], [9.181, 13.345, 4.586], [12.158, 13.238, 10.89], [10.383, 3.887, 5.502], [13.66, 1.304, 13.943], [10.816, 2.1, 1.664], [5.851, 5.72, 3.391], [12.736, 4.446, 7.114], [2.239, 10.832, 3.051], [12.501, 8.692, 2.715], [8.043, 1.724, 5.386], [2.794, 8.173, 12.252], [13.054, 10.817, 4.548], [3.215, 8.864, 6.56], [11.209, 1.258, 12.402], [3.716, 1.667, 5.715], [1.1, 13.886, 2.718], [13.366, 6.86, 4.733], [0.385, 5.031, 0.385], [0.351, 2.508, 2.8], [3.12, 3.574, 2.299], [8.015, 4.689, 13.04], [13.438, 6.338, 10.447]], "Se": [[5.083, 7.076, 6.789], [3.057, 1.166, 8.444], [5.751, 10.206, 11.907], [2.216, 5.099, 5.489], [4.609, 1.632, 3.045], [3.152, 9.43, 9.134], [5.674, 13.617, 13.294], [5.61, 5.257, 11.207], [6.179, 10.752, 4.811], [9.954, 1.454, 8.503], [8.198, 13.227, 10.566], [8.923, 10.133, 2.085], [7.895, 2.18, 11.976], [10.18, 13.316, 0.124], [3.356, 11.546, 0.78], [8.099, 7.205, 3.909], [7.256, 9.811, 8.331], [6.311, 4.136, 5.332], [6.594, 2.475, 8.412], [7.554, 7.587, 13.921], [12.214, 1.089, 5.447], [10.657, 4.822, 13.658], [2.181, 5.262, 9.258], [5.792, 0.009, 5.92], [12.028, 3.309, 10.896], [4.021, 3.004, 14.165], [2.599, 12.138, 6.456], [14.257, 10.139, 11.66], [2.632, 0.326, 11.816], [14.079, 9.848, 7.896], [4.963, 12.659, 9.133]]}}, "run_times": ["melt and quench on a learned NEP in LAMMPS, and an anneal on PET-MAD-S 1.6, 6 runs (100 atoms): 814 to 1,138 s each on 4 vCPUs (AMD EPYC, Intel Xeon).", "r²SCAN+rVV10 relaxation in VASP, 6 runs (100 atoms): 709 to 1,210 s each on 16 vCPUs (AMD EPYC, Intel Xeon).", "r²SCAN response to a field in VASP, with no result, 3 runs: 104 to 124 s each on 16 vCPUs (AMD EPYC).", "r²SCAN+rVV10 elastic constants in VASP, 6 runs (100 atoms): 870 to 1,525 s each on 16 vCPUs (AMD EPYC).", "HSE06 levels in VASP, 4 runs (100 atoms): 150 to 263 s each on 16 vCPUs (AMD EPYC, Intel Xeon).", "r²SCAN optical spectrum in VASP, 4 runs (100 atoms): 323 to 996 s each on 16 vCPUs (AMD EPYC, Intel Xeon).", "r²SCAN response to a field in VASP (100 atoms): 2,998 s on 16 vCPUs (AMD EPYC).", "r²SCAN+rVV10 force constants in VASP (100 atoms): 1,522 s on 16 vCPUs (AMD EPYC)."]}